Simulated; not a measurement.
{"formula": "Y6MgIn", "space_group": "Pm-3", "property": "magnetic ground state among collinear orders", "method": {"name": "r²SCAN", "program": "dft", "known_error": "On metals with no moment on V to Ni or in an f shell in our tests, it told rightly whether a magnet has a net moment or is an antiferromagnet in 4 of 7, gave moments to 7 of 18 that have no magnetic order, and made weak magnets' moments several times too large. Its competing phases and elements may have used any of our builds. Put on one zero, their energies agreed within 0.13 meV per atom in nine of ten, but about one magnetic run in fifty ended in another state."}, "structure": {"cell": {"a": 6.201}, "sites": [["Y", "6f", 0.2549, 0, 0.5], ["Mg", "1a", 0, 0, 0], ["In", "1b", 0.5, 0.5, 0.5]], "relaxed_in": "r²SCAN", "starting_structure": "a calculated one from the Alexandria database"}, "values": {"magnetic_order": "none", "kind_of_order_is_decided_in_this_method": true, "net_moment_μB_per_formula_unit": 0.0}, "ground_state": {"method": "r²SCAN", "program": "dft", "energy_above_hull_meV_per_atom": 102}, "notes_on_the_results": {"notes": ["The crystal's relaxation began in space group R-3 with 8 atoms in the primitive cell, and ended within 0.03 Å of the higher symmetry of space group Pm-3.", "No lower state came from starting with parallel or opposed spins."]}}